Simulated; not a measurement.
{"formula": "Sc3TiO6", "space_group": "P-1", "property": "electric field gradients and quadrupole couplings", "method": {"name": "r²SCAN+U (U = 1.4 eV on Ti)", "program": "dft", "known_error": "In our tests on 74 crystals, none a known magnet or with a U, 83 quadrupole couplings lay typically 10% from the measured ones, but small ones can be far off, and in four salts with nearly degenerate d orbitals Fe's Mössbauer splittings were mostly 1.6 to 3 times too large."}, "notes": ["The gradients are for atoms at rest. Vzz is the tensor's principal value of largest size. A coupling is the size of eQVzz/h, for the isotope's tabulated quadrupole moment Q (Stone, IAEA, INDC(NDS)-0833, 2021). A site's number counts its element's sites in the structure's order.", "The gradients are those of the magnetic state, whose order, uneven filling of the orbitals or slight distortion can give a site a gradient or an asymmetry that the structure's symmetry forbids. Where it makes a site's atoms differ, the largest is given. An NQR line leaves out the hyperfine field of that order, which would split it.", "The remaining notes are on the crystal's structure and ground state.", "The crystal's structure is within 0.1 Å of space group R-3.", "r²SCAN+U can choose the wrong magnetic order, or give one to a crystal that really has none.", "A U can give moments to a compound with one d electron that really has none, as it does the metal SrVO₃, and VO₂, whose ions really pair.", "With a U, an order of the d orbitals can distort a crystal far more than it really does."], "caution": "Some of these results are doubtful; see the notes after them.", "structure": {"cell": {"a": 6.137, "b": 6.177, "c": 6.183, "alpha": 92.14, "beta": 92.21, "gamma": 91.6}, "sites": [["Sc", "2i", 0.0604, 0.5714, 0.7547], ["Sc", "2i", 0.2471, 0.9408, 0.4324], ["Sc", "2i", 0.4313, 0.2492, 0.9384], ["Ti", "1a", 0, 0, 0], ["Ti", "1h", 0.5, 0.5, 0.5], ["O", "2i", 0.0347, 0.9005, 0.684], ["O", "2i", 0.0985, 0.3133, 0.9634], ["O", "2i", 0.1914, 0.5869, 0.4256], ["O", "2i", 0.3105, 0.9667, 0.0961], ["O", "2i", 0.4081, 0.5748, 0.8143], ["O", "2i", 0.4253, 0.1859, 0.5923]], "relaxed_in": "r²SCAN+U (U = 1.4 eV on Ti)", "starting_structure": "a calculated one from the Alexandria database"}, "values": {"sites": {"Sc1": {"Vzz_1e21_V_per_m2": -2.99, "asymmetry": 0.76, "Vzz_axis": "at 88° to its shortest bond (to O)", "isotope": "45Sc", "quadrupole_coupling_size_MHz": 15.9, "highest_NQR_line_MHz": 3.2}, "Sc2": {"Vzz_1e21_V_per_m2": -3.34, "asymmetry": 0.54, "Vzz_axis": "at 88° to its shortest bond (to O)", "isotope": "45Sc", "quadrupole_coupling_size_MHz": 17.8, "highest_NQR_line_MHz": 3.69}, "Sc3": {"Vzz_1e21_V_per_m2": -2.99, "asymmetry": 0.99, "isotope": "45Sc", "quadrupole_coupling_size_MHz": 15.9, "highest_NQR_line_MHz": 3.05}, "Ti1": {"Vzz_1e21_V_per_m2": 5.0, "asymmetry": 0.85, "isotope": "49Ti", "quadrupole_coupling_size_MHz": 29.9, "highest_NQR_line_MHz": 5.9}, "Ti2": {"Vzz_1e21_V_per_m2": 4.8, "asymmetry": 0.36, "isotope": "49Ti", "quadrupole_coupling_size_MHz": 28.7, "highest_NQR_line_MHz": 6.06}, "O1": {"Vzz_1e21_V_per_m2": 0.91, "asymmetry": 0.83, "isotope": "17O", "quadrupole_coupling_size_MHz": 0.562, "highest_NQR_line_MHz": 0.153}, "O2": {"Vzz_1e21_V_per_m2": -0.59, "asymmetry": 0.63, "isotope": "17O", "quadrupole_coupling_size_MHz": 0.368, "highest_NQR_line_MHz": 0.103}, "O3": {"Vzz_1e21_V_per_m2": -0.58, "asymmetry": 0.43, "isotope": "17O", "quadrupole_coupling_size_MHz": 0.358, "highest_NQR_line_MHz": 0.104}, "O4": {"Vzz_1e21_V_per_m2": 1.47, "asymmetry": 0.37, "isotope": "17O", "quadrupole_coupling_size_MHz": 0.908, "highest_NQR_line_MHz": 0.266}, "O5": {"Vzz_1e21_V_per_m2": -1.07, "asymmetry": 0.43, "isotope": "17O", "quadrupole_coupling_size_MHz": 0.662, "highest_NQR_line_MHz": 0.192}, "O6": {"Vzz_1e21_V_per_m2": 0.81, "asymmetry": 0.42, "isotope": "17O", "quadrupole_coupling_size_MHz": 0.499, "highest_NQR_line_MHz": 0.145}}}, "ground_state": {"method": "r²SCAN+U", "program": "dft", "energy_above_hull_meV_per_atom": 4, "magnetic_order": "ferromagnetic", "kind_of_order_is_decided_in_this_method": false}, "notes_on_the_results": {"notes": ["Where the asymmetry is near 1, Vzz's sign and axis say little.", "The remaining notes are on the crystal's structure and ground state.", "The crystal's relaxation began in space group R-3 with 20 atoms in the primitive cell, and didn't keep that symmetry.", "The magnetic order is undecided, since the lowest states are too close to rank with confidence.", "The gap depends on the order: in r²SCAN+U and on the same k-points, another state, with opposed spins and no net moment, has a gap that is 0.16 eV wider.", "The electrons with a U may settle in several states, and this is the lowest that a search found in this cell."]}, "run_times": {"this_property": ["r²SCAN+U single point with electric field gradients (20 atoms, 180 k-points, spin-polarised): 73 s on 16 vCPUs (AMD EPYC)."]}}